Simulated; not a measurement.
{"formula": "Rb3Ga2F9", "space_group": "P6_3/mmc", "property": "effective masses", "method": {"name": "r²SCAN without spin–orbit coupling or phonons, as the bare bands' conductivity masses, averaged over each edge's carriers at 300 K", "program": "The DFT code and BoltzTraP2 26.3.1", "known_error": "We have no test on bands as narrow as its holes', whose masses depend strongly on the functional, and whose real carriers often hop as small polarons, while in our tests the electrons' masses of 12 semiconductors were 8% off HSE06's."}, "notes": ["A carrier's mass is the harmonic mean over directions.", "The distance to the next band is the least at one k-point, among the states within 0.1 eV of the edge.", "Values are capped at 50 mₑ. A heavier mass is only rough, and the interpolation's noise can make it far too light.", "The remaining notes are on the crystal's structure and ground state.", "The gap of a halide in r²SCAN is typically 25 to 35% too narrow, by our tests."], "structure": {"cell": {"a": 6.015, "c": 15.183}, "sites": [["Rb", "2b", 0, 0, 0.25], ["Rb", "4f", "1/3", "2/3", 0.0746], ["Ga", "4f", "1/3", "2/3", 0.658], ["F", "6h", 0.529, 0.058, 0.25], ["F", "12k", 0.1817, 0.3634, 0.5986]], "relaxed_in": "r²SCAN", "starting_structure": "a calculated one from the Alexandria database"}, "values": {"electron_mass_mₑ": 0.6, "electron_masses_by_direction_mₑ": {"in the ab plane": 0.62, "along c": 0.57}, "electron_density_of_states_mass_mₑ": 0.6, "effective_density_of_conduction_states_at_300_K_per_cm3": 1.2e+19, "conduction_bottom_at": "Γ", "distance_to_the_next_conduction_band_eV": 0.39, "hole_mass_mₑ": 12, "hole_masses_by_direction_mₑ": {"in the ab plane": 9.0, "along c": "over 50"}, "hole_density_of_states_mass_mₑ": 23, "effective_density_of_valence_states_at_300_K_per_cm3": 2.8e+21, "valence_top_at": "Γ", "distance_to_the_next_valence_band_eV": 0.0}, "ground_state": {"method": "r²SCAN", "program": "dft", "energy_above_hull_meV_per_atom": 28, "magnetic_order": "none"}, "notes_on_the_results": {"notes": ["Holes, whose edge lies at Γ: 9.04 mₑ in the ab plane and 51 along c, with a harmonic mean of 12.5. Their density-of-states mass, with all bands and valleys, is 23.2 mₑ. At the edge's own wavevector, the next band lies 0.01 eV lower. Among the states within 0.1 eV of the edge, that vertical distance falls to zero."]}, "run_times": {"this_property": ["r²SCAN single point with band energies, 6 runs (28 atoms, 32 k-points): from 10 s (bands at 16 k-points) to 65 s (bands at 320 k-points) on 16 vCPUs (Intel Xeon), summing to 3.3 min.", "BoltzTraP2, band interpolation and Boltzmann transport (28 atoms, 24 bands, 142 irreducible k-points): 18 s on 4 vCPUs (AMD EPYC).", "Together these used 54 vCPU-minutes."]}}